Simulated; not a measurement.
{"formula": "Cs2MgU2Te6", "space_group": "C2/m", "property": "band gap", "method": {"name": "HSE06, without phonons or spin–orbit coupling", "program": "dft", "known_error": "We have no test on such magnets, and in our tests on four magnetic dioxides of actinides HSE06 missed the measured gap by 0.3 eV on average."}, "notes": ["The least direct gap is taken within one spin.", "HSE06's band edges were sought on its k-mesh, at points where the ground state's bands lie at or near their edges, and where its own levels pointed to a narrower gap. So a place that symmetry doesn't fix is usually taken from those bands, and is only rough.", "HSE06 with spin–orbit coupling isn't set up here for magnets.", "Spin–orbit coupling, which is left out, splits a partly filled f shell, and may change this gap markedly.", "Coordinates of k are in the reciprocal axes of the conventional cell.", "The remaining notes are on the crystal's structure and ground state.", "A partly filled 5f shell has several states in r²SCAN, and a calculation can end in one that is up to 0.1 eV per atom above the lowest, with another gap and another ranking of the magnetic orders. In our tests, r²SCAN's volumes for metals with moments on uranium ran from 4% too small to 7% too large.", "DFT can miss strong correlation in the 5f bands of uranium, so the real states at the Fermi level may be quite different.", "r²SCAN+rVV10 can give a metal moments that are too large, or that the real one lacks, and can choose the wrong order."], "caution": "Some of these results are doubtful; see the notes after them.", "values": {"band_gap_eV": 1.88, "gap_type": "between opposite spins", "valence_top_at": "Γ", "conduction_bottom_at": "near k = (0.33, 0, 0.33)", "least_direct_gap_eV": 1.99, "least_direct_gap_at": "Γ", "band_gap_with_spin_orbit_eV": null}, "structure": {"cell": {"a": 7.599, "b": 13.115, "c": 9.424, "beta": 105.6}, "sites": [["Cs", "4g", 0, 0.1681, 0], ["Mg", "2c", 0, 0, 0.5], ["U", "4h", 0, 0.3324, 0.5], ["Te", "4i", 0.2728, 0, 0.3094], ["Te", "8j", 0.2296, 0.1632, 0.688]], "relaxed_in": "r²SCAN+rVV10", "starting_structure": "a calculated one from the Alexandria database"}, "ground_state": {"method": "r²SCAN+rVV10", "program": "dft", "energy_above_hull_meV_per_atom": 47, "band_gap_eV": 0.0, "band_gap_with_spin_orbit_eV": 0.0, "magnetic_order": "ferromagnetic", "kind_of_order_is_decided_in_this_method": false}, "notes_on_the_results": {"notes": ["The valence top is in the minority spin, and the conduction bottom in the other.", "HSE06's state is the lower of two that were found with the d or f orbitals filled differently, by 2 meV per atom.", "The structure was relaxed as a metal's, since r²SCAN+rVV10 leaves it no gap.", "The remaining notes are on the crystal's structure and ground state.", "The ground state's moments on uranium are the spins alone, without the orbital moments that spin–orbit coupling brings. The real moments on uranium, and their order, may be quite different, and in many such metals they vanish.", "The magnetic order is undecided, since the states that were compared may fill their orbitals differently.", "The gap depends on the magnetic order: on the k-points of the final runs in r²SCAN+rVV10, an order with opposed spins at +5.3 meV per U has a gap of about 0.4 eV, where the given order has none.", "The ground state's bands, in r²SCAN+rVV10, touch or overlap only slightly, and that functional can close a real gap.", "Spin–orbit coupling takes the ground state's density of states at the Fermi level from 0.16 to 0.21 per eV per atom."]}, "run_times": {"this_property": ["HSE06 single point with band energies, with its SCF unconverged (11 atoms, 36 k-points, bands at 6 k-points, spin-polarised): 2.4 min on 32 vCPUs (Intel Xeon).", "HSE06 single point with band energies, 2 runs (11 atoms, 36 k-points, bands at 6 k-points, spin-polarised): 21 to 23 min each on 32 vCPUs (Intel Xeon).", "PBEsol+U single point, 2 runs (11 atoms, 8 k-points, spin-polarised): 23 to 54 s each on 4 vCPUs (Intel Xeon).", "PBEsol+U search for the lowest filling of the orbitals (11 atoms, 8 k-points, spin-polarised, light settings): 43 s on 4 vCPUs (Intel Xeon).", "Together these used 25 vCPU-hours."]}}